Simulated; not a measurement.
{"formula": "La5YAu6", "space_group": "Immm", "property": "Mössbauer parameters", "of": {"nucleus": "197Au"}, "method": {"name": "r²SCAN", "program": "dft", "known_error": "Those of linear gold(I) were 11 to 38% too small, and those of square-planar gold(III) up to 1.9 mm/s off, most of all where the measured one is near zero."}, "notes": ["Spin–orbit coupling is left out, which can move the gradients at and beside Au. In our tests it moved some heavy elements' by next to nothing, and Bi's in Bi₂Se₃ by over half.", "Where the asymmetry is near 1, the signs and Vzz's axis say little.", "The line was fitted to shifts from −1.47 to +2.45 mm/s, so one outside that range may be further off."], "caution": "Some of these results are doubtful; see the notes after them.", "values": {"sites": {"Au1": {"isomer_shift_mm_per_s": null, "quadrupole_splitting_mm_per_s": -0.78, "Vzz_1e21_V_per_m2": -6.38, "asymmetry": 0.97, "Vzz_axis": "along b (towards a neighbouring Au)"}, "Au2": {"isomer_shift_mm_per_s": null, "quadrupole_splitting_mm_per_s": 0.4, "Vzz_1e21_V_per_m2": 3.43, "asymmetry": 0.77, "Vzz_axis": "along a"}}}, "structure": {"cell": {"a": 5.259, "b": 7.516, "c": 15.861}, "sites": [["La", "2a", 0, 0, 0], ["La", "4i", 0, 0, 0.3281], ["La", "4j", 0.5, 0, 0.1632], ["Y", "2d", 0.5, 0, 0.5], ["Au", "4h", 0, 0.221, 0.5], ["Au", "8l", 0, 0.2645, 0.1584]], "relaxed_in": "r²SCAN", "starting_structure": "a calculated one from the Alexandria database"}, "ground_state": {"method": "r²SCAN", "program": "dft", "energy_above_hull_meV_per_atom": 64, "magnetic_order": "none"}, "notes_on_the_results": {"notes": ["The parameters are for atoms at rest. Velocities are for the γ ray of 77.3 keV. The splitting has the sign of eQVzz, for the ground level's tabulated quadrupole moment Q of +547 mb (Stone, IAEA, INDC(NDS)-0833, 2021). A site's number counts its element's sites in the structure's order.", "At Au1 the isomer shift comes out as +6.05 mm/s.", "At Au2 the isomer shift comes out as +6.68 mm/s.", "At Au2, a coarser mesh of k-points changes the quadrupole splitting by 0.05 mm/s.", "By Löwdin's projections in the DFT code, Au1's d orbitals hold 9.60 electrons, and dxy + dx²−y² − (dxz + dyz)/2 − dz² is 0.00, with z along the axis of Vzz; Au2's d orbitals hold 9.59 electrons, and dxy + dx²−y² − (dxz + dyz)/2 − dz² is 0.00, with z along the axis of Vzz. These counts move charge from anions to cations, so they compare only between sites with like neighbours, and to about 0.03 electron. A positive imbalance makes Vzz more positive, but uneven p orbitals, which aren't counted, often outweigh it.", "The isomer shift is against a source in Pt, from the density at the nucleus by a straight line that is fitted to the measured shifts of 12 sites. It misses those by nearly a fifth of their range, so the shift isn't given as a value."]}, "run_times": {"this_property": ["r²SCAN single point with electric field gradients (12 atoms, 576 k-points): 2.9 min on 4 vCPUs (Intel Xeon).", "r²SCAN single point with electric field gradients on a coarser k-mesh as a check (12 atoms, 320 k-points): 92 s on 4 vCPUs (Intel Xeon).", "r²SCAN single point (12 atoms, 320 k-points): 13 s on 16 vCPUs (AMD EPYC).", "Together these used 21 vCPU-minutes."]}}